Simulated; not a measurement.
{"formula": "Cs3AuPo", "space_group": "P6_3/m", "property": "electric field gradients and quadrupole couplings", "method": {"name": "r²SCAN+rVV10", "program": "dft", "known_error": "These runs use's own PAW data, which differ from the ground state's."}, "notes": ["The gradients are for atoms at rest. Vzz is the tensor's principal value of largest size. A coupling is the size of eQVzz/h, for the isotope's tabulated quadrupole moment Q (Stone, IAEA, INDC(NDS)-0833, 2021).", "Spin–orbit coupling is left out, which can move the gradients at and beside Au and Po. In our tests it moved some heavy elements' by next to nothing, and Bi's in Bi₂Se₃ by over half.", "We haven't compared a gradient at Po with measurement, so the known error doesn't cover it.", "The remaining notes are on the crystal's structure and ground state.", "Nearly all the compounds of Po from which the hull is built are copies of like elements' compounds, so a missing competing phase is likelier than usual."], "caution": "Some of these results are doubtful; see the notes after them.", "values": {"sites": {"Cs": {"Vzz_1e21_V_per_m2": -5.45, "asymmetry": 0.32, "isotope": "133Cs", "quadrupole_coupling_size_MHz": 0.452, "highest_NQR_line_MHz": 0.096}, "Au": {"Vzz_1e21_V_per_m2": -53.5, "asymmetry": 0.0, "Vzz_axis": "along c (towards a neighbouring Au)", "isotope": "197Au", "quadrupole_coupling_size_MHz": 707, "highest_NQR_line_MHz": 354}, "Po": {"Vzz_1e21_V_per_m2": -9.43, "asymmetry": 0.0}}}, "structure": {"cell": {"a": 10.068, "c": 5.436}, "sites": [["Cs", "6h", 0.3711, 0.077, 0.25], ["Au", "2a", 0, 0, 0.25], ["Po", "2c", "1/3", "2/3", 0.25]], "relaxed_in": "r²SCAN+rVV10", "starting_structure": "a guess, made by putting other elements into another crystal's structure, with its cell estimated from like compounds, by learned potentials and a fit to DFT's volumes"}, "ground_state": {"method": "r²SCAN+rVV10", "program": "dft", "energy_above_hull_meV_per_atom": 24, "magnetic_order": "none"}, "notes_on_the_results": {"notes": ["At Au, a coarser mesh of k-points changes the gradient by 9%.", "By Löwdin's projections in the DFT code, Au's d orbitals hold 9.75 electrons, and dxy + dx²−y² − (dxz + dyz)/2 − dz² is +0.05, with z along the axis of Vzz. These counts move charge from anions to cations, so they compare only between sites with like neighbours, and to about 0.03 electron. A positive imbalance makes Vzz more positive, but uneven p orbitals, which aren't counted, often outweigh it.", "The gradient at Au is less sure than the known error says. Those of linear gold(I) were 11 to 38% too small, and those of square-planar gold(III) up to 1.9 mm/s off, most of all where the measured one is near zero.", "At Cs and Po, a coarser mesh of k-points may change the gradient by up to a quarter, or by 0.04 × 10²¹ V/m² where it is small.", "The remaining notes are on the crystal's structure and ground state.", "The crystal's relaxation began in space group P2_1/m with 10 atoms in the primitive cell, and ended within 0.03 Å of the higher symmetry of space group P6_3/m."]}, "run_times": {"this_property": ["r²SCAN+rVV10 single point with electric field gradients (10 atoms, 832 k-points): 54 s on 16 vCPUs (Intel Xeon).", "r²SCAN+rVV10 single point with electric field gradients on a coarser k-mesh as a check (10 atoms, 384 k-points): 2.3 min on 4 vCPUs (Intel Xeon).", "r²SCAN+rVV10 single point (10 atoms, 180 k-points): 44 s on 16 vCPUs (Intel Xeon).", "Together these used 35 vCPU-minutes."]}}